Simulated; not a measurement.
{"formula": "YRh2Al2", "space_group": "P4/nmm", "property": "electric field gradients and quadrupole couplings", "method": {"name": "r²SCAN", "program": "dft", "known_error": "In our tests on 74 crystals, 83 quadrupole couplings of various elements lay typically 10% from the measured ones, and within 25% four times in five, though small ones can be far off."}, "notes": ["The gradients are for atoms at rest. Vzz is the tensor's principal value of largest size. A coupling is the size of eQVzz/h, for the isotope's tabulated quadrupole moment Q (Stone, IAEA, INDC(NDS)-0833, 2021). A site's number counts its element's sites in the structure's order."], "caution": "Some of these results are doubtful; see the notes after them.", "values": {"sites": {"Y": {"Vzz_1e21_V_per_m2": 0.67, "asymmetry": 0.0}, "Rh1": {"Vzz_1e21_V_per_m2": 10.3, "asymmetry": 0.0}, "Rh2": {"Vzz_1e21_V_per_m2": -0.6, "asymmetry": 0.0}, "Al1": {"Vzz_1e21_V_per_m2": -0.1, "asymmetry": 0.0, "Vzz_axis": "along c", "isotope": "27Al", "quadrupole_coupling_size_MHz": 0.352, "highest_NQR_line_MHz": 0.106}, "Al2": {"Vzz_1e21_V_per_m2": -0.82, "asymmetry": 0.0, "Vzz_axis": "along c (towards a neighbouring Rh)", "isotope": "27Al", "quadrupole_coupling_size_MHz": 2.91, "highest_NQR_line_MHz": 0.873}}}, "structure": {"origin_choice": 2, "cell": {"a": 4.237, "c": 9.86}, "sites": [["Y", "2c", 0.25, 0.25, 0.2375], ["Rh", "2a", 0.75, 0.25, 0], ["Rh", "2c", 0.25, 0.25, 0.6313], ["Al", "2b", 0.75, 0.25, 0.5], ["Al", "2c", 0.25, 0.25, 0.8787]], "relaxed_in": "r²SCAN", "starting_structure": "a calculated one from the Alexandria database"}, "ground_state": {"method": "r²SCAN", "program": "dft", "energy_above_hull_meV_per_atom": 69, "magnetic_order": "none"}, "notes_on_the_results": {"notes": ["At Al1, a coarser mesh of k-points changes the gradient by 19%.", "By Löwdin's projections, Al1's p orbital along the axis of Vzz holds 0.77 electrons, and the two across it 0.69 each on average; Al2's p orbital along the axis of Vzz holds 0.78 electrons, and the two across it 0.75 each on average. These counts move charge from anions to cations, so they compare only between sites with like neighbours, and to about 0.03 electron. In our tests an imbalance of under 0.2 electron followed the gradient poorly.", "At Y, Rh1 and Rh2, a coarser mesh of k-points may change the gradient by up to a quarter, or by 0.04 × 10²¹ V/m² where it is small."]}, "run_times": {"this_property": ["r²SCAN single point with electric field gradients (10 atoms, 2,250 k-points): 11 s on 16 vCPUs (AMD EPYC).", "r²SCAN single point with electric field gradients (10 atoms, 1,024 k-points): 20 s on 4 vCPUs (AMD EPYC).", "r²SCAN single point (10 atoms, 486 k-points): 18 s on 4 vCPUs (AMD EPYC).", "Together these used 5.5 vCPU-minutes."]}}